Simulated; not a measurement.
{"formula": "EuGaGe", "space_group": "P6_3/mmc", "property": "Mössbauer parameters", "of": {"nucleus": "151Eu"}, "method": {"name": "r²SCAN", "program": "dft", "known_error": "In our tests its isomer shifts missed 26 measured ones by 1.3 mm/s on average, of a range of 14."}, "notes": ["The parameters are for atoms at rest. Velocities are for the γ ray of 21.54 keV. The coupling is eQVzz, for the ground level's tabulated quadrupole moment Q of +903 mb (Stone, IAEA, INDC(NDS)-0833, 2021). A site's number counts its element's sites in the structure's order.", "The isomer shift is against EuF₃, from the density at the nucleus by a straight line that is fitted to the measured shifts of 26 sites. It spreads the shifts of Eu(II) about half as widely again as they are measured. For Eu(III) it has held only in oxides and a fluoride. Beside Cl and Br, r²SCAN left that ion partly divalent, and its shift 4 mm/s too low. We haven't compared this nucleus's calculated couplings with measured ones.", "Spin–orbit coupling is left out, which can move the gradients at and beside Eu. In our tests it moved some heavy elements' by next to nothing, and Bi's in Bi₂Se₃ by over half.", "The gradients are those of the magnetic state, whose order, uneven filling of the orbitals or slight distortion can give a site a gradient or an asymmetry that the structure's symmetry forbids.", "In a metal, Eu that is really trivalent or of intermediate valence can come out too nearly divalent, with a shift that is several mm/s too low.", "The remaining notes are on the crystal's structure and ground state.", "r²SCAN puts Eu's filled 4f levels too high, which narrows the gap of a compound of divalent Eu or closes it, and its volume can be 5% too small.", "r²SCAN can choose the wrong magnetic order in a metal."], "caution": "The crystal's structure or ground state is in some doubt; see the notes after the results.", "values": {"sites": {"Eu1": {"isomer_shift_mm_per_s": -9.9, "quadrupole_coupling_mm_per_s": 4.01, "Vzz_1e21_V_per_m2": 3.19, "asymmetry": 0.06, "Vzz_axis": "along c"}, "Eu2": {"isomer_shift_mm_per_s": -9.3, "quadrupole_coupling_mm_per_s": 7.98, "Vzz_1e21_V_per_m2": 6.35, "asymmetry": 0.05, "Vzz_axis": "along c"}}, "mean_isomer_shift_mm_per_s": -9.6}, "structure": {"cell": {"a": 4.211, "c": 18.086}, "sites": [["Eu", "2a", 0, 0, 0], ["Eu", "2b", 0, 0, 0.25], ["Ga", "4f", "1/3", "2/3", 0.1451], ["Ge", "4f", "1/3", "2/3", 0.611]], "relaxed_in": "r²SCAN", "starting_structure": "a measured one from the Crystallography Open Database"}, "ground_state": {"method": "r²SCAN", "program": "dft", "energy_above_hull_meV_per_atom": 0, "magnetic_order": "antiferromagnetic"}, "notes_on_the_results": {"notes": ["No hyperfine field is given, since in our tests at Eu and Gd its contact part was 3 to 8 times the whole measured field.", "The remaining notes are on the crystal's structure and ground state.", "Learned potentials relaxed some other structures of this formula and put them higher, and DFT didn't calculate them, so one may still be lower."]}, "run_times": {"this_property": ["r²SCAN single point with electric field gradients, 2 runs (24 atoms, spin-polarised): 63 s (160 k-points) and 99 s (360 k-points) on 16 vCPUs (AMD EPYC)."]}}